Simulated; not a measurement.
{"series": "Cl on the dangling bonds in a stack of SiO₂ on Si₃N₄", "what_changes": "the site", "about": "These values are gathered from the members' own records, and the series may have further members that aren't given here. A pair of members is compared in the methods that have both. The methods disagree on it if two put it in opposite orders, each by more than any stated margin, and it's otherwise too close to tell if one is within that margin. Signs are counted likewise. A percentage is null where the mean size is within the margin. Agreement between methods doesn't show that they're right.", "quantities": [{"quantity": "the binding energy against the free atoms or radicals, in eV, with the Fermi level at mid-gap in amorphous Si₃N₄", "methods_and_checks": ["Plane-wave PAW DFT, with waves that fade out about a cutoff of 510 eV and end at 561, the one k-point (¼, ¼, ¼) and 0.01 eV of Gaussian smearing. The meta-GGA r²SCAN and the screened hybrid HSE06 each relaxed all the atoms, at a fixed lattice. The learned potential PET-MAD proposed the forms. Each defect is in its lowest held charge, and a group such as OH is whole unless a note says otherwise. A layer's band edges are calculated apart, in the same functional on a k-mesh, and lined up by the potential at its inner atoms. They are the bulk material's, and lack a thin layer's confinement, though a monolayer's are those of the lone sheet. A crystal's have r²SCAN's shift from spin–orbit coupling, which nothing else has, and a glass's lie in the tails of its bands. Against 10 measured activation energies of H₂'s reaction with dangling bonds and of the H's loss, with zero-point terms, HSE06 was 0.35 eV off on average (16% of their size). That missed our marks, but beat predicting no change between like cases. The others' mean misses were: HISS 0.36 eV (17%), r²SCAN 0.39 eV (18%). At the Si and Ge of a channel, its barriers counted from H₂ in the gas were on average 0.33 eV too low (21%), and its energies to free an H atom 0.48 eV too high (18%). Some of the measured barriers count from H₂ dissolved in the oxide, which could move that first error by 0.1 eV (6%) either way. Those are all in Si, SiGe, SiC or SiO₂, and no other material's, passivant's or step's energy was checked. r²SCAN's anharmonic X–H stretches were on average 2.6% from 12 measured ones, some of them on free surfaces. That failed our check, as it did no better between like cases than predicting no change. Against 10 measured levels of dangling bonds at Si and SiC under SiO₂, HSE06 was 0.58 eV off on average (28% of the gap). That failed our check, as it did no better between like cases than predicting no change. On Si its +1/0 levels were on average 0.31 eV too low (28%), and its 0/−1 levels 0.13 eV too high (12%). On SiC those of a C adatom over a second-layer C, which may not be the measured centre, were 2.01 eV too high (62%). Against 46 measured levels of main-group defects in bulk crystals, placed in the middle of such stacks' channels, HSE06 gave a value for 43, and was 0.13 eV off on average (7% of the gap). That missed our marks, but beat predicting no change between like cases. Against 24 measured levels of transition metals placed likewise, HSE06 was 0.18 eV off on average (13% of the gap). That passed our check. Against 9 measured levels in insulators, which are less surely assigned, HSE06 gave a value for 7, and was 0.54 eV off on average (8% of the insulator's calculated gap), mostly too low. That missed our marks, but beat predicting no change between like cases. Against 36 measured valence offsets at insulators, HSE06 was 0.73 eV off on average (36% of their size), mostly too low. That missed our marks, but beat predicting no change between like cases. HSE06's isotropic hyperfine couplings were a median of 22% from 9 measured ones. That missed our marks, but beat predicting no change between like cases. For SiO₂ on Si₃N₄, the HSE06 barrier for holes from amorphous Si₃N₄ into amorphous SiO₂, as a mean over its interfaces, is 0.28 eV (11%) under one laboratory's measurement. At the nitride's K centre (a dangling bond on Si with three N behind it), HSE06 had the neutral's spin on that Si, as measured, at 6 of 6 sites, and the measured negative U at 2 of 6 sites (with no value at 1). The mean of its two levels was 1.22 eV too low (27% of the gap). This is no independent check. "], "members": [{"member": "a dangling bond on N, backed by two Si, at H77, 4.4 Å into the amorphous Si₃N₄ from interface 2, Si₃N₄ under SiO₂", "note": "At mid-gap HSE06 has the charge −1 when bare, and −2 with the passivant. The stack was built round an H atom at this site, so a larger passivant may have less room than one that was there as the insulator grew. In HSE06's charge +1 the passivant has left the defect's own atoms, and bonds to Si172. In HSE06's charge 0 the passivant has left the defect's own atoms, and bonds to Si172. In HSE06's charge −1 the passivant has left the defect's own atoms, and bonds to Si172. In HSE06's charge −2 the passivant has left the defect's own atoms, and bonds to Si172. With the passivant: In HSE06's charge +1, 0, −1 and −2 every held start rebonded, so that the defect left the site at which it was made, or spread into the glass. With the passivant: In r²SCAN charge 0 is the lowest in part of the gap, by its relaxation alone, once the defect has moved to a site nearby, which isn't counted here.", "HSE06": 2.03, "HISS": 1.81, "r²SCAN": 2.56}, {"member": "a dangling bond on Si, backed by three N, at H91, 6.8 Å into the amorphous Si₃N₄ from interface 1, Si₃N₄ under SiO₂", "note": "At mid-gap HSE06 has the charge +1 when bare, and 0 with the passivant. The stack was built round an H atom at this site, so a larger passivant may have less room than one that was there as the insulator grew. In HSE06's charge +2 the passivant has left the defect's own atoms, and bonds to N65. Bare: In r²SCAN charge 0 lies 0.72 eV lower, by its relaxation alone, once the defect has moved to a site nearby, which isn't counted here. With the passivant: In HSE06's charge +2 every held start rebonded, so that the defect left the site at which it was made, or spread into the glass. A level to a charge that stayed includes that rearrangement, which needn't be undone when the carrier returns.", "HSE06": 2.15, "HISS": 2.13, "r²SCAN": 2.6}, {"member": "a dangling bond on Si, backed by three N, at H95, 2.0 Å into the amorphous Si₃N₄ from interface 1, Si₃N₄ under SiO₂", "note": "The stack was built round an H atom at this site, so a larger passivant may have less room than one that was there as the insulator grew.", "HSE06": 4.48, "HISS": 4.55, "r²SCAN": 4.62}, {"member": "a dangling bond on Si, backed by two N and one O, at H93, 0.7 Å into the amorphous Si₃N₄ from interface 2, Si₃N₄ under SiO₂", "note": "The stack was built round an H atom at this site, so a larger passivant may have less room than one that was there as the insulator grew.", "HSE06": 4.07, "HISS": 4.13, "r²SCAN": 4.18}], "agreement": {"margin": 0.05, "all methods": {"on_each_member's_sign": {"agree": 4, "disagree": 0}, "on_each_pair's_order": {"agree": 5, "disagree": 0, "too_close_to_tell": 1}}, "HISS against HSE06": {"on_each_member's_sign": {"agree": 4, "disagree": 0}, "on_each_pair's_order": {"agree": 6, "disagree": 0}, "mean_difference": -0.0275, "mean_absolute_difference_as_percent_of_the_mean_size": 2.9, "mean_absolute_difference_in_changes_between_members_as_percent_of_their_mean_size": 10.2}, "r²SCAN against HSE06": {"on_each_member's_sign": {"agree": 4, "disagree": 0}, "on_each_pair's_order": {"agree": 5, "disagree": 0, "too_close_to_tell": 1}, "mean_difference": 0.307, "mean_absolute_difference_as_percent_of_the_mean_size": 9.7, "mean_absolute_difference_in_changes_between_members_as_percent_of_their_mean_size": 16.9}}}, {"quantity": "the energy that passivation takes up, in eV, with atoms exchanged with their elements and the Fermi level at mid-gap in amorphous Si₃N₄", "methods_and_checks": ["Plane-wave PAW DFT, with waves that fade out about a cutoff of 510 eV and end at 561, the one k-point (¼, ¼, ¼) and 0.01 eV of Gaussian smearing. The meta-GGA r²SCAN and the screened hybrid HSE06 each relaxed all the atoms, at a fixed lattice. The learned potential PET-MAD proposed the forms. Each defect is in its lowest held charge, and a group such as OH is whole unless a note says otherwise. A layer's band edges are calculated apart, in the same functional on a k-mesh, and lined up by the potential at its inner atoms. They are the bulk material's, and lack a thin layer's confinement, though a monolayer's are those of the lone sheet. A crystal's have r²SCAN's shift from spin–orbit coupling, which nothing else has, and a glass's lie in the tails of its bands. Against 10 measured activation energies of H₂'s reaction with dangling bonds and of the H's loss, with zero-point terms, HSE06 was 0.35 eV off on average (16% of their size). That missed our marks, but beat predicting no change between like cases. The others' mean misses were: HISS 0.36 eV (17%), r²SCAN 0.39 eV (18%). At the Si and Ge of a channel, its barriers counted from H₂ in the gas were on average 0.33 eV too low (21%), and its energies to free an H atom 0.48 eV too high (18%). Some of the measured barriers count from H₂ dissolved in the oxide, which could move that first error by 0.1 eV (6%) either way. Those are all in Si, SiGe, SiC or SiO₂, and no other material's, passivant's or step's energy was checked. r²SCAN's anharmonic X–H stretches were on average 2.6% from 12 measured ones, some of them on free surfaces. That failed our check, as it did no better between like cases than predicting no change. Against 10 measured levels of dangling bonds at Si and SiC under SiO₂, HSE06 was 0.58 eV off on average (28% of the gap). That failed our check, as it did no better between like cases than predicting no change. On Si its +1/0 levels were on average 0.31 eV too low (28%), and its 0/−1 levels 0.13 eV too high (12%). On SiC those of a C adatom over a second-layer C, which may not be the measured centre, were 2.01 eV too high (62%). Against 46 measured levels of main-group defects in bulk crystals, placed in the middle of such stacks' channels, HSE06 gave a value for 43, and was 0.13 eV off on average (7% of the gap). That missed our marks, but beat predicting no change between like cases. Against 24 measured levels of transition metals placed likewise, HSE06 was 0.18 eV off on average (13% of the gap). That passed our check. Against 9 measured levels in insulators, which are less surely assigned, HSE06 gave a value for 7, and was 0.54 eV off on average (8% of the insulator's calculated gap), mostly too low. That missed our marks, but beat predicting no change between like cases. Against 36 measured valence offsets at insulators, HSE06 was 0.73 eV off on average (36% of their size), mostly too low. That missed our marks, but beat predicting no change between like cases. HSE06's isotropic hyperfine couplings were a median of 22% from 9 measured ones. That missed our marks, but beat predicting no change between like cases. For SiO₂ on Si₃N₄, the HSE06 barrier for holes from amorphous Si₃N₄ into amorphous SiO₂, as a mean over its interfaces, is 0.28 eV (11%) under one laboratory's measurement. At the nitride's K centre (a dangling bond on Si with three N behind it), HSE06 had the neutral's spin on that Si, as measured, at 6 of 6 sites, and the measured negative U at 2 of 6 sites (with no value at 1). The mean of its two levels was 1.22 eV too low (27% of the gap). This is no independent check. "], "members": [{"member": "a dangling bond on N, backed by two Si, at H77, 4.4 Å into the amorphous Si₃N₄ from interface 2, Si₃N₄ under SiO₂", "note": "At mid-gap HSE06 has the charge −1 when bare, and −2 with the passivant. The stack was built round an H atom at this site, so a larger passivant may have less room than one that was there as the insulator grew. In HSE06's charge +1 the passivant has left the defect's own atoms, and bonds to Si172. In HSE06's charge 0 the passivant has left the defect's own atoms, and bonds to Si172. In HSE06's charge −1 the passivant has left the defect's own atoms, and bonds to Si172. In HSE06's charge −2 the passivant has left the defect's own atoms, and bonds to Si172. With the passivant: In HSE06's charge +1, 0, −1 and −2 every held start rebonded, so that the defect left the site at which it was made, or spread into the glass. With the passivant: In r²SCAN charge 0 is the lowest in part of the gap, by its relaxation alone, once the defect has moved to a site nearby, which isn't counted here.", "HSE06": -0.72, "HISS": -0.6, "r²SCAN": -1.27}, {"member": "a dangling bond on Si, backed by three N, at H91, 6.8 Å into the amorphous Si₃N₄ from interface 1, Si₃N₄ under SiO₂", "note": "At mid-gap HSE06 has the charge +1 when bare, and 0 with the passivant. The stack was built round an H atom at this site, so a larger passivant may have less room than one that was there as the insulator grew. In HSE06's charge +2 the passivant has left the defect's own atoms, and bonds to N65. Bare: In r²SCAN charge 0 lies 0.72 eV lower, by its relaxation alone, once the defect has moved to a site nearby, which isn't counted here. With the passivant: In HSE06's charge +2 every held start rebonded, so that the defect left the site at which it was made, or spread into the glass. A level to a charge that stayed includes that rearrangement, which needn't be undone when the carrier returns.", "HSE06": -0.84, "HISS": -0.93, "r²SCAN": -1.3}, {"member": "a dangling bond on Si, backed by three N, at H95, 2.0 Å into the amorphous Si₃N₄ from interface 1, Si₃N₄ under SiO₂", "note": "The stack was built round an H atom at this site, so a larger passivant may have less room than one that was there as the insulator grew.", "HSE06": -3.17, "HISS": -3.35, "r²SCAN": -3.33}, {"member": "a dangling bond on Si, backed by two N and one O, at H93, 0.7 Å into the amorphous Si₃N₄ from interface 2, Si₃N₄ under SiO₂", "note": "The stack was built round an H atom at this site, so a larger passivant may have less room than one that was there as the insulator grew.", "HSE06": -2.76, "HISS": -2.92, "r²SCAN": -2.88}], "agreement": {"margin": 0.05, "all methods": {"on_each_member's_sign": {"agree": 4, "disagree": 0}, "on_each_pair's_order": {"agree": 5, "disagree": 0, "too_close_to_tell": 1}}, "HISS against HSE06": {"on_each_member's_sign": {"agree": 4, "disagree": 0}, "on_each_pair's_order": {"agree": 6, "disagree": 0}, "mean_difference": -0.0775, "mean_absolute_difference_as_percent_of_the_mean_size": 7.3, "mean_absolute_difference_in_changes_between_members_as_percent_of_their_mean_size": 10.5}, "r²SCAN against HSE06": {"on_each_member's_sign": {"agree": 4, "disagree": 0}, "on_each_pair's_order": {"agree": 5, "disagree": 0, "too_close_to_tell": 1}, "mean_difference": -0.323, "mean_absolute_difference_as_percent_of_the_mean_size": 17.2, "mean_absolute_difference_in_changes_between_members_as_percent_of_their_mean_size": 17.2}}}, {"quantity": "the level +1/0 with the passivant, in eV over the valence edge of amorphous Si₃N₄", "methods_and_checks": ["Plane-wave PAW DFT, with waves that fade out about a cutoff of 510 eV and end at 561, the one k-point (¼, ¼, ¼) and 0.01 eV of Gaussian smearing. The meta-GGA r²SCAN and the screened hybrid HSE06 each relaxed all the atoms, at a fixed lattice. The learned potential PET-MAD proposed the forms. Each defect is in its lowest held charge, and a group such as OH is whole unless a note says otherwise. A layer's band edges are calculated apart, in the same functional on a k-mesh, and lined up by the potential at its inner atoms. They are the bulk material's, and lack a thin layer's confinement, though a monolayer's are those of the lone sheet. A crystal's have r²SCAN's shift from spin–orbit coupling, which nothing else has, and a glass's lie in the tails of its bands. Against 10 measured activation energies of H₂'s reaction with dangling bonds and of the H's loss, with zero-point terms, HSE06 was 0.35 eV off on average (16% of their size). That missed our marks, but beat predicting no change between like cases. The others' mean misses were: HISS 0.36 eV (17%), r²SCAN 0.39 eV (18%). At the Si and Ge of a channel, its barriers counted from H₂ in the gas were on average 0.33 eV too low (21%), and its energies to free an H atom 0.48 eV too high (18%). Some of the measured barriers count from H₂ dissolved in the oxide, which could move that first error by 0.1 eV (6%) either way. Those are all in Si, SiGe, SiC or SiO₂, and no other material's, passivant's or step's energy was checked. r²SCAN's anharmonic X–H stretches were on average 2.6% from 12 measured ones, some of them on free surfaces. That failed our check, as it did no better between like cases than predicting no change. Against 10 measured levels of dangling bonds at Si and SiC under SiO₂, HSE06 was 0.58 eV off on average (28% of the gap). That failed our check, as it did no better between like cases than predicting no change. On Si its +1/0 levels were on average 0.31 eV too low (28%), and its 0/−1 levels 0.13 eV too high (12%). On SiC those of a C adatom over a second-layer C, which may not be the measured centre, were 2.01 eV too high (62%). Against 46 measured levels of main-group defects in bulk crystals, placed in the middle of such stacks' channels, HSE06 gave a value for 43, and was 0.13 eV off on average (7% of the gap). That missed our marks, but beat predicting no change between like cases. Against 24 measured levels of transition metals placed likewise, HSE06 was 0.18 eV off on average (13% of the gap). That passed our check. Against 9 measured levels in insulators, which are less surely assigned, HSE06 gave a value for 7, and was 0.54 eV off on average (8% of the insulator's calculated gap), mostly too low. That missed our marks, but beat predicting no change between like cases. Against 36 measured valence offsets at insulators, HSE06 was 0.73 eV off on average (36% of their size), mostly too low. That missed our marks, but beat predicting no change between like cases. HSE06's isotropic hyperfine couplings were a median of 22% from 9 measured ones. That missed our marks, but beat predicting no change between like cases. For SiO₂ on Si₃N₄, the HSE06 barrier for holes from amorphous Si₃N₄ into amorphous SiO₂, as a mean over its interfaces, is 0.28 eV (11%) under one laboratory's measurement. At the nitride's K centre (a dangling bond on Si with three N behind it), HSE06 had the neutral's spin on that Si, as measured, at 6 of 6 sites, and the measured negative U at 2 of 6 sites (with no value at 1). The mean of its two levels was 1.22 eV too low (27% of the gap). This is no independent check. "], "members": [{"member": "a dangling bond on N, backed by two Si, at H77, 4.4 Å into the amorphous Si₃N₄ from interface 2, Si₃N₄ under SiO₂", "note": "The stack was built round an H atom at this site, so a larger passivant may have less room than one that was there as the insulator grew. In HSE06's charge +1 the passivant has left the defect's own atoms, and bonds to Si172. In HSE06's charge 0 the passivant has left the defect's own atoms, and bonds to Si172. In HSE06's charge −1 the passivant has left the defect's own atoms, and bonds to Si172. In HSE06's charge −2 the passivant has left the defect's own atoms, and bonds to Si172. With the passivant: In HSE06's charge +1, 0, −1 and −2 every held start rebonded, so that the defect left the site at which it was made, or spread into the glass. With the passivant: In r²SCAN charge 0 is the lowest in part of the gap, by its relaxation alone, once the defect has moved to a site nearby, which isn't counted here.", "HSE06": 0.51, "HISS": 1.08}, {"member": "a dangling bond on Si, backed by three N, at H91, 6.8 Å into the amorphous Si₃N₄ from interface 1, Si₃N₄ under SiO₂", "note": "In HSE06 these two charges are never the lowest together. The stack was built round an H atom at this site, so a larger passivant may have less room than one that was there as the insulator grew. In HSE06's charge +2 the passivant has left the defect's own atoms, and bonds to N65. Bare: In r²SCAN charge 0 lies 0.72 eV lower, by its relaxation alone, once the defect has moved to a site nearby, which isn't counted here. With the passivant: In HSE06's charge +2 every held start rebonded, so that the defect left the site at which it was made, or spread into the glass. A level to a charge that stayed includes that rearrangement, which needn't be undone when the carrier returns.", "HSE06": 0.23, "HISS": 0.6, "TASK": -0.32, "r²SCAN": -0.22}], "agreement": {"margin": 0.05, "HISS against HSE06": {"on_each_member's_sign": {"agree": 2, "disagree": 0}, "on_each_pair's_order": {"agree": 1, "disagree": 0}, "mean_difference": 0.47, "mean_absolute_difference_as_percent_of_the_mean_size": 127.0, "mean_absolute_difference_in_changes_between_members_as_percent_of_their_mean_size": 71.4}}}]}